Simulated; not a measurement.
{"formula": "LaYZn2As2O2", "space_group": "P4mm", "property": "point defect", "of": {"defect": "Se on As's site", "site": ["As", "1a", 0, 0, 0.456]}, "method": {"name": "r²SCAN supercell at one k-point, searched from several starting structures in PBEsol, relaxed in VASP, given its energies by single points in our DFT code, corrected for its size, and set against HSE06's band edges", "program": "VASP 6.6.1 for the supercells' structures, with our DFT code for their energies, our DFT code for the band edges and the permittivity, and pydefect 0.10.1 for the correction", "known_error": "Twenty donors' levels were 0.15 eV from measured ones on average, but the seven deeper than 0.1 eV were 0.4 off and the worst 1.4; formation energies were 0.5 eV off for Schottky and Frenkel pairs, nearly all in halides, and a like calculation of neutral oxygen vacancies was 0.8 eV off. All those tests but the oxygen vacancies' had VASP's energies for the supercells, and not our DFT code's. The cells weren't relaxed again in our DFT code, which would usually change the energies only slightly."}, "notes": ["Charges from +1 to −1 were calculated, in a supercell of 64 atoms whose images lie 11.4 Å apart. There, at one mean-value k-point, away from Γ, VASP relaxed twelve defect structures with PBEsol, and then, with r²SCAN, the best at each charge that the defect held. A relaxation stops, often at its first step in the second functional, once it is predicted to gain under 4 meV more in the first or 8 meV in the second, and that gain is counted. One that runs out of steps may have up to 50 meV left. The size correction (after Kumagai and Oba) uses a static permittivity of 19 to 28 by axis. Of two sites it is on the one that is lowest at a charge of +1, by 0.04 eV in PBEsol. Its other charges were started only there, and on another site its levels may differ.", "O₂ is taken as no richer than at 1000 K and 1 bar, and all else is at 0 K.", "Only the nearest neighbours are listed, so longer bonds may be left out.", "The remaining notes are on the crystal's structure and ground state.", "The gap in r²SCAN is typically 20 to 30% too narrow, by our tests."], "structure": {"cell": {"a": 4.014, "c": 9.005}, "sites": [["La", "1a", 0, 0, 0], ["Y", "1b", 0.5, 0.5, 0.2555], ["Zn", "2c", 0.5, 0, 0.6294], ["As", "1a", 0, 0, 0.456], ["As", "1b", 0.5, 0.5, 0.8042], ["O", "2c", 0.5, 0, 0.1415]], "relaxed_in": "r²SCAN", "starting_structure": "a calculated one from the Open Quantum Materials Database"}, "values": {"host_band_gap_eV": 1.57, "stable_charges": [1, 0], "transition_levels": [{"charges": "+1/0", "above_valence_band_eV": 1.57, "below_conduction_band_eV": 0.01, "kind": "shallow donor"}], "formation_energy_with_fermi_level_at_valence_band_top_eV": {"+1": 0.12, "0": 1.69, "-1": 3.33}, "formation_energy_with_fermi_level_in_mid_gap_eV": 0.91, "growth_for_these_energies": {"favours_the_defect": "most", "chemical_potentials_from_elements_at_0_K_eV": {"Se": -1.92, "As": -0.55}, "in_equilibrium_with": ["the phases into which the crystal would decompose, in its place", "elemental Zn", "solid YZnAsO from the Materials Project", "solid Zn₃As₂ from the Materials Project", "solid Y₂O₂Se from the Materials Project"]}}, "ground_state": {"method": "r²SCAN", "program": "our DFT code", "energy_above_hull_meV_per_atom": 10, "magnetic_order": "none"}, "notes_on_the_results": {"notes": ["Aligned by the mean electrostatic potential, HSE06's valence-band top lies 0.22 eV below r²SCAN's, and its conduction-band bottom 0.21 eV above r²SCAN's, whose gap is 1.14 eV with the supercell's settings. Unless it is said below, a deep level stays put while those edges move, so its depth changes by that edge's shift.", "The formation energies and levels are from single points in our DFT code with r²SCAN, at the same k-point, on the structures that VASP relaxed: the perfect cell's and the defect's at charges of +1, 0 and −1. The elements' energies are our DFT code's too, as the chemical potentials are. The structures, the spins, the orbitals that decide which states count and the band masses are VASP's. So are r²SCAN's own gap and band edges above.", "The level (+1/0) is shallow: no deeper state of its electron was found by a search that began in PBEsol, and a hydrogen-like model with a calculated band mass of 0.27 free-electron masses binds it by under 0.01 eV. No negative state was found to be stable in the gap (though the crossing (+1/−1) lies only 0.03 eV inside the conduction band).", "At a charge of +1, it has 4 Zn at 2.61 to 2.64 Å and 4 Y at 3.43 Å, where As had 4 Zn at 2.54 Å and 4 Y at 3.36 Å.", "At a charge of −1 it or the atoms near it can rearrange, but the best such structure that was found misses being stable by 0.06 eV where it comes nearest: it has 4 Zn at 2.47 to 3.19 Å and 4 Y at 2.90 to 3.45 Å, where As had 4 Zn at 2.54 Å and 4 Y at 3.36 Å, and lies 0.6 Å off the site.", "These energies put the crystal 10 meV per atom above its competing phases of other formulas, which is within the functional's error, so it is taken as level with them, which narrows the chemical potentials' range or fixes them."]}, "run_times": {"this_property": ["Our DFT code, r²SCAN single point (8 atoms, 64 k-points): 22 s on 4 vCPUs (Intel Xeon).", "Our DFT code, HSE06 single point with band energies (8 atoms, 147 k-points, bands at 1 k-point): 1.8 min on 16 vCPUs (Intel Xeon).", "Our DFT code, r²SCAN single point with band energies (8 atoms, 128 k-points, bands at 4 k-points): 14 s on 4 vCPUs (Intel Xeon).", "Our DFT code, r²SCAN DFPT Γ-point phonons, permittivity and Born charges with their ground state (8 atoms, 144 k-points, 486-point k-mesh for the density and further k-points of its own for the field's response): 90 s on 16 vCPUs (Intel Xeon).", "pydefect, finite-size charge corrections, 11 runs: 1 to 4 s each on 4 vCPUs, summing to 17 s.", "Our DFT code, r²SCAN single point, 4 runs (64 atoms, 1 k-point): from 28 s (charged cell) to 2.7 min (spin-polarised) on 4 vCPUs (Intel Xeon), summing to 4.4 min.", "Its runs, timed or not, include those on the perfect crystal, and any on an element, but not those behind its hull of competing phases."]}}